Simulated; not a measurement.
{"formula": "EuO", "space_group": "Fm-3m", "property": "relaxed structure and ground state", "method": {"name": "r²SCAN", "program": "VASP 6.6.1", "in_general": "The crystal is relaxed with density functional theory in VASP, a plane-wave PAW code, using r²SCAN, a meta-GGA functional, with spin. DFT starts from a learned potential's guess (PET-MAD or PET-OMat) where that lies near the starting structure, and from the starting structure too where the guess goes far. A few collinear magnetic orders are tried wherever a moment survives, and the relaxation keeps the starting symmetry unless such an order lowers it. All this is at 0 K, for perfectly ordered crystals, without zero-point energy, spin–orbit coupling, a Hubbard U or long-range dispersion forces. VASP gives the energies, forces and stresses, and our own optimiser moves the atoms and the cell, with the stress corrected for the finite cutoff.", "caveats": ["r²SCAN can make the volume of a compound of divalent Eu 5% too small. It also binds trivalent Eu too weakly, by about 0.6 eV for each Eu atom beyond its usual error, in our test against measurement.", "The ground state's runs didn't search the filling of the open d or f shell, so a state of lower energy, perhaps with a gap, may have been missed."]}, "notes": ["r²SCAN can make the volume of a compound of divalent Eu 5% too small. It also binds trivalent Eu too weakly, by about 0.6 eV for each Eu atom beyond its usual error, in our test against measurement."], "values": {"volume_Å3_per_atom": 16.0, "density_g_per_cm3": 8.72, "formation_energy_eV_per_atom": -3.044, "cohesive_energy_eV_per_atom": 5.57, "band_gap_eV": 0.0, "magnetic_order": "ferromagnetic", "net_spin_moment_μB_per_formula_unit": 6.97, "largest_atomic_spin_moment_μB": 6.63}, "structure": {"cell": {"a": 5.039}, "sites": [["Eu", "4a", 0, 0, 0], ["O", "4b", 0.5, 0.5, 0.5]], "relaxed_in": "r²SCAN", "starting_structure": "a measured one from the Crystallography Open Database", "before_relaxation": {"space_group": "Fm-3m", "cell": {"a": 5.144}, "sites": [["Eu", "4a", 0, 0, 0], ["O", "4b", 0.5, 0.5, 0.5]]}}, "measured": ["Measured at an unlisted temperature: a = 5.144 Å (Wyckoff, Crystal Structures, volume 1, 1963; COD 9008633). The relaxed volume is 6.0% smaller."], "notes_on_the_results": {"notes": ["Relaxed EuO: space group Fm-3m, 2 atoms in the primitive cell, 16.00 Å³ per atom, 8.72 g/cm³", "Neighbours: Eu has 6 O at 2.52 Å [EuO₆ octahedron]. O has 6 Eu at 2.52 Å. The shortest Eu–Eu distance is 3.56 Å.", "Formation energy: −3.044 eV per atom, from distorted bcc Eu (space group Cmme, antiferromagnetic in r²SCAN) and O₂ molecules.", "Cohesive energy: 5.57 eV per atom, from free atoms. The elements' own are Eu 2.24, O 2.81.", "Magnetism: ferromagnetic, with a net moment of 6.97 μB per formula unit (μ₀M = 2.539 T). The pairs that O bridges at over 140° are Eu–O–Eu at 5.04 Å (180°). The moments within atomic spheres, whose radii are about 0.4 of each atom's shortest bond and so grow with it, are Eu 6.63, O −0.09 μB.", "This is the lowest state found from six collinear starts. On the structure relaxed from parallel spins, rougher runs with fewer k-points give the states these energies in meV per Eu, by the share of Eu–Eu pairs that are opposed: parallel, 0; 1/4 at 3.57 Å and half at 5.04 Å, +16.5; 1/3 at 3.57 Å and 1/3 at 5.04 Å, +22; 2/3 at 3.57 Å and none at 5.04 Å, +46; half at 3.57 Å and all at 5.04 Å, +52. With each relaxed and with the full k-points, the best other state of short period lies 44 meV per Eu higher. An order that turns over less often, as with two layers up and two down, or unevenly, as with one spin in four, lies closer to parallel spins, at +15.5 meV per Eu with the full k-points, but isn't counted as the best other state. The list leaves out further states, from +56 up.", "Band gap (r²SCAN): none, as the valence and conduction bands overlap, by at least 0.35 eV. The density of states at the Fermi level, averaged over about 0.1 eV, is 0.52 per eV per atom. Its spin polarisation is 84%, in favour of the majority spin. It isn't a half-metal: the minority spin has a gap of 3.83 eV, but the Fermi level lies 0.30 eV above it. But r²SCAN puts europium's filled 4f states too high, which often closes a gap, and makes what is said of the two spins unreliable. The electrons here nearly fill whole bands, so the real crystal may well be a semiconductor."], "on_the_method": {"caveats": ["The density of states at the Fermi level, averaged over about 0.1 eV, is 0.52 per eV per atom. Its spin polarisation is 84%, in favour of the majority spin. It isn't a half-metal: the minority spin has a gap of 3.83 eV, but the Fermi level lies 0.30 eV above it. But r²SCAN puts europium's filled 4f states too high, which often closes a gap, and makes what is said of the two spins unreliable."]}}, "run_times": {"this_calculation": ["VASP, r²SCAN single point, 8 runs (spin-polarised, light settings): from 18 s (2 atoms, 5×5×5 k-mesh) to 4.2 min (8 atoms, 128 k-points) on 4 vCPUs (AMD EPYC), summing to 15 min.", "VASP, r²SCAN single point (8 atoms, 1,024 k-points, spin-polarised): 6.9 min on 16 vCPUs (AMD EPYC).", "The learned potential PET-OMat, finite-difference Hessian to precondition DFT's relaxation, 5 runs: from 10 s (2 atoms) to 12 s (4 atoms) on 4 vCPUs (AMD EPYC), summing to 52 s.", "VASP, r²SCAN relaxation, 3 runs (spin-polarised, 2 steps): from 1.8 min (2 atoms, 11×11×11 k-mesh) to 3.5 min (2 atoms, 15×15×15 k-mesh) on 4 vCPUs, summing to 7.5 min.", "VASP, r²SCAN relaxation, 3 runs (spin-polarised, 2 steps): from 74 s (2 atoms, 16×16×16 k-mesh) to 4.7 min (4 atoms, 1,694 k-points) on 16 vCPUs, summing to 9.7 min.", "VASP, r²SCAN single point with band energies (2 atoms, 16×16×16 k-mesh, bands at 155 k-points, spin-polarised): 2.4 min on 4 vCPUs (AMD EPYC).", "Together these used 6.2 vCPU-hours."]}}